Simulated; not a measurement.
{"material": "R-3m Sb(0001) on P4₂/mnm V₈N(100)", "family": "joints between two conductors", "design": {"substrate": "V8N", "film": "Sb", "fit": 1}, "method": "One abrupt interface between two stoichiometric slabs in vacuum, at 0 K, with the film strained to the substrate. Indices are on the axes of each space group's standard setting. Each crystal was relaxed beforehand in r²SCAN+rVV10 in VASP. The learned potential PET-MAD ranked its faces and endings, and with D3 chose the arrangement, and but for magnetic metals and some other magnets set the film's thinning and inner displacements and each slab's far face, which DFT holds as they are. r²SCAN+rVV10 in our DFT code (PAW, 480 eV, dipole correction) relaxed up to 6 Å on each side of the interface, and the same atoms of each slab alone, for up to three pairs of endings. The values are those of the pair with the highest work of separation less the cost of its two cuts, which is the potential's less what the bare slabs gain in DFT.", "check_against_measurements": {"summary": "The works were compared with published values for 30 pairs. The 6 pairs of solid elements, whose values rest on estimated surface energies, were 0.27 J/m² off (root mean square), but the 24 of a metal on a carbide, nitride or boride, mostly measured as liquid drops and then raised by 28% (the median by which the solid metals' calculated surface energies exceed their liquids' measured surface tensions), were 1.3 J/m² too high on average, and their differences hardly beat predicting none (1.15 against 1.26 J/m²). The work functions of 41 faces, nearly all of elements, were 0.31 eV off, and 0.11 eV too low on average. Works between other compounds, and the distance, are unchecked. About a fifth of the library was added after this comparison: most of its magnets, ordered alloys and semimetals, every crystal of over 24 atoms, and those with Pr, Nd or a noble gas.", "properties": {"work of separation": {"bar": "missed, with an error in a change of 1.18 J/m², against a bar of 0.45 and 1.44 for predicting no change", "least_change_taken_as_resolved": "1.45 J/m²"}, "contact potential": {"bar": "missed, with an error in a change of 0.41 eV, against a bar of 0.30 and 0.82 for predicting no change", "least_change_taken_as_resolved": "0.45 eV"}}}, "warnings": ["Nothing tests how far the two crystals would react in time, or whether this interface could be grown. Other faces, endings or oxygen contents can give very different values."], "caution": "Some of these results are doubtful; see the notes after them.", "substrate": {"formula": "V8N", "space_group": "P4_2/mnm", "lattice_lengths_A": [8.673, 8.673, 2.954], "face": "(100)", "cells_in_the_ending": 1, "outer_planes_before_relaxing": "V₂, V₂ at 0.4 Å, N at 1.4 Å, V₃ at 2.4 Å", "on_the_relaxed_bare_face": "each element's outermost atom lies at a depth of 0.0 Å for V and 1.3 Å for N", "bare_work_function_eV": 4.85}, "film": {"formula": "Sb", "space_group": "R-3m", "lattice_lengths_A": [4.33, 4.33, 11.337], "face": "(0001)", "cells_in_the_ending": 1, "outer_planes_before_relaxing": "Sb, Sb at 1.5 Å", "note": "The lattice lengths are the unstrained crystal's, and the bare levels the strained film's.", "bare_work_function_eV": 4.17}, "fit": "8 cells of Sb(0001) on 5 of V₈N(100), with [1-210] along [010], in 128.1 Å² and 199 atoms; the film is strained by +0.1% and −1.5% in the plane and +0.9% along its normal", "values": {"work_of_separation_J_per_m2": 2.57, "shortest_distance_across_A": 2.58, "contact_potential_eV": -0.68}, "standard_errors": {"contact_potential_eV": 0.08}, "definitions": {"work_of_separation_J_per_m2": "The energy to part the interface into two relaxed slabs, with the film still strained.", "shortest_distance_across_A": "The shortest distance between an atom of the substrate and one of the film.", "contact_potential_eV": "The film's work function less the substrate's, on the bare faces that join.", "standard_errors": "Rough allowances for tied endings, a field in a slab, charge in r²SCAN's bands or a semimetal's gap on the k-mesh. They aren't statistical, and leave out the method's own error."}, "search": ["the learned potential PET-MAD, with D3's dispersion, relaxed 30 placings of 3 pairs of endings, and has a work of separation of 2.76 J/m² for this one", "V₈N ends, before relaxing and in one cell of its face, in V₂, V₂ at 0.4 Å, N at 1.4 Å, V₃ at 2.4 Å", "Sb ends, before relaxing and in one cell of its face, in Sb, Sb at 1.5 Å"], "other_endings": ["in the same DFT with V₈N ending in V₂, N at 1.0 Å, V₃ at 2.0 Å, V at 2.4 Å (the cut goes through a plane of V₃, and leaves it partly filled, with V₂), which ranks 0.45 J/m² behind: contact potential +0.18 eV and work of separation 2.38 J/m², with a bare work function of 3.99 eV for V₈N and Sb–V nearest across (its joined cell's furthest atom, of Sb, moved 3.11 Å; less sure, for a rearranged joined cell and a slab that may have changed form)"], "bonding": "shortest distance across 2.58 Å (Sb–V, the film's atom first); contacts within 1.17 times their covalent radii and 0.7 Å of both atoms' shortest: Sb–V 30.4 per nm² at 2.58–3.31 Å", "structure": {"cell_A": [[0.0, 8.673, 0.0], [-14.769, 0.0, 0.0], [0.0, 0.0, 40.32]], "symbols": "V V V V N V V V V V V V V N V V V V V V V V N V V V V V V V V N V V V V V V V V N V V V V V V V V N V V V V V V V V N V V V V V V V V N V V V V V V V V N V V V V V V V V N V V V V V V V V N V V V V V V V V N V V V V V V V V N V V V V V V V V N V V V V V V V V N V V V V Sb Sb Sb Sb Sb Sb Sb Sb Sb Sb Sb Sb Sb Sb Sb Sb Sb Sb Sb Sb Sb Sb Sb Sb Sb Sb Sb Sb Sb Sb Sb Sb Sb Sb Sb Sb Sb Sb Sb Sb Sb Sb Sb Sb Sb Sb Sb Sb Sb Sb Sb Sb Sb Sb Sb Sb Sb Sb Sb Sb Sb Sb Sb Sb", "substrate_atoms": 135, "positions_from_the_learned_potential_A": [[-11.82, 7.17, 6.94], [-10.34, 5.37, 7.36], [-11.82, 3.3, 7.43], [-10.34, 1.16, 7.58], [-11.82, 8.62, 8.18], [-10.34, 7.68, 9.26], [-11.82, 5.48, 9.36], [-10.34, 3.35, 9.45], [-11.82, 1.3, 9.65], [-10.34, 5.71, 11.31], [-11.81, 7.68, 11.53], [-10.34, 1.1, 11.65], [-11.82, 3.36, 11.67], [-10.34, 4.34, 12.64], [-11.82, 5.3, 13.63], [-10.34, 7.57, 13.63], [-11.82, 0.99, 13.75], [-10.34, 2.97, 14.0], [-11.81, 7.29, 15.59], [-10.34, 5.3, 15.86], [-11.81, 3.19, 15.99], [-10.36, 0.99, 15.97], [-11.81, 8.66, 16.95], [-10.3, 7.62, 17.76], [-11.78, 5.37, 18.03], [-10.39, 3.26, 18.08], [-11.81, 1.2, 18.42], [-8.87, 7.17, 6.94], [-7.39, 5.37, 7.36], [-8.86, 3.3, 7.43], [-7.39, 1.16, 7.58], [-8.87, 8.62, 8.18], [-7.39, 7.68, 9.26], [-8.86, 5.48, 9.36], [-7.39, 3.35, 9.45], [-8.86, 1.3, 9.65], [-7.38, 5.71, 11.31], [-8.86, 7.68, 11.53], [-7.38, 1.1, 11.65], [-8.86, 3.36, 11.67], [-7.38, 4.34, 12.64], [-8.86, 5.32, 13.62], [-7.38, 7.58, 13.62], [-8.86, 1.01, 13.74], [-7.38, 2.99, 14.0], [-8.86, 7.34, 15.56], [-7.38, 5.34, 15.85], [-8.88, 3.23, 15.97], [-7.39, 1.04, 15.96], [-8.85, 0.05, 16.93], [-7.38, 7.61, 17.67], [-8.88, 5.46, 17.9], [-7.47, 3.4, 18.04], [-8.84, 1.31, 18.37], [-5.91, 7.17, 6.94], [-4.43, 5.37, 7.36], [-5.91, 3.3, 7.43], [-4.43, 1.16, 7.58], [-5.91, 8.62, 8.18], [-4.43, 7.68, 9.26], [-5.91, 5.48, 9.36], [-4.43, 3.35, 9.45], [-5.91, 1.3, 9.65], [-4.43, 5.71, 11.31], [-5.91, 7.68, 11.53], [-4.43, 1.1, 11.65], [-5.91, 3.36, 11.67], [-4.43, 4.34, 12.64], [-5.9, 5.32, 13.63], [-4.43, 7.58, 13.64], [-5.9, 1.02, 13.75], [-4.43, 2.99, 14.0], [-5.89, 7.37, 15.59], [-4.43, 5.36, 15.89], [-5.9, 3.27, 15.99], [-4.43, 1.03, 15.99], [-5.9, 0.06, 16.98], [-4.44, 7.75, 17.9], [-5.96, 5.44, 17.97], [-4.43, 3.38, 18.11], [-6.02, 1.45, 18.28], [-2.96, 7.17, 6.94], [-1.48, 5.37, 7.36], [-2.96, 3.3, 7.43], [-1.48, 1.16, 7.58], [-2.96, 8.62, 8.18], [-1.48, 7.68, 9.26], [-2.95, 5.48, 9.36], [-1.48, 3.35, 9.45], [-2.96, 1.3, 9.65], [-1.48, 5.71, 11.31], [-2.95, 7.68, 11.53], [-1.48, 1.1, 11.65], [-2.95, 3.36, 11.67], [-1.48, 4.34, 12.64], [-2.95, 5.32, 13.63], [-1.48, 7.57, 13.63], [-2.95, 1.01, 13.75], [-1.48, 2.98, 14.0], [-2.97, 7.36, 15.59], [-1.48, 5.31, 15.86], [-2.95, 3.26, 16.0], [-1.45, 1.01, 15.98], [-2.96, 0.05, 16.98], [-1.49, 7.59, 17.66], [-2.93, 5.46, 17.97], [-1.36, 3.29, 18.06], [-2.84, 1.42, 18.29], [-0.01, 7.17, 6.94], [-13.29, 5.37, 7.36], [-0.0, 3.3, 7.43], [-13.29, 1.16, 7.58], [-0.0, 8.62, 8.18], [-13.3, 7.68, 9.26], [-14.77, 5.48, 9.36], [-13.29, 3.35, 9.45], [-0.0, 1.3, 9.65], [-13.29, 5.71, 11.31], [-14.77, 7.68, 11.53], [-13.29, 1.1, 11.65], [0.0, 3.36, 11.67], [-13.29, 4.34, 12.64], [-0.0, 5.31, 13.62], [-13.29, 7.56, 13.63], [-14.77, 1.0, 13.75], [-13.29, 2.97, 14.0], [-14.76, 7.29, 15.56], [-13.28, 5.27, 15.88], [-14.76, 3.19, 15.98], [-13.28, 0.96, 15.99], [-14.76, 8.66, 16.95], [-13.29, 7.56, 17.76], [-0.01, 5.35, 17.94], [-13.26, 3.24, 18.05], [-14.74, 1.22, 18.4], [-13.57, 3.96, 33.38], [-12.36, 6.13, 31.86], [-11.15, 3.96, 29.52], [-9.93, 6.13, 28.01], [-12.38, 6.13, 25.73], [-11.15, 3.99, 24.19], [-13.25, 2.02, 20.65], [-13.35, 4.89, 20.29], [-9.88, 1.79, 33.38], [-8.66, 3.96, 31.86], [-7.46, 1.79, 29.52], [-6.24, 3.96, 28.01], [-8.69, 3.96, 25.73], [-7.45, 1.76, 24.19], [-10.18, 1.62, 20.73], [-9.1, 4.21, 20.27], [-13.57, 8.29, 33.38], [-12.36, 1.79, 31.86], [-11.15, 8.3, 29.52], [-9.93, 1.79, 28.01], [-12.38, 1.79, 25.73], [-11.21, 8.28, 24.19], [-13.58, 8.2, 22.26], [-11.73, 7.45, 20.04], [-9.88, 6.12, 33.38], [-8.66, 8.29, 31.86], [-7.46, 6.13, 29.52], [-6.24, 8.3, 28.01], [-8.69, 8.3, 25.73], [-7.53, 6.16, 24.17], [-9.87, 6.35, 22.15], [-8.25, 7.8, 20.1], [-6.19, 3.96, 33.38], [-4.97, 6.13, 31.86], [-3.76, 3.96, 29.52], [-2.55, 6.13, 28.01], [-5.0, 6.13, 25.73], [-3.77, 3.99, 24.21], [-6.14, 3.39, 20.38], [-4.82, 6.37, 20.22], [-2.5, 1.79, 33.38], [-1.28, 3.96, 31.86], [-0.07, 1.79, 29.52], [-13.62, 3.96, 28.01], [-1.31, 3.96, 25.73], [-0.07, 1.75, 24.22], [-1.42, 1.51, 20.77], [-2.76, 3.92, 20.27], [-6.19, 8.29, 33.38], [-4.97, 1.79, 31.86], [-3.76, 8.3, 29.52], [-2.55, 1.79, 28.01], [-5.0, 1.79, 25.73], [-3.83, 8.26, 24.18], [-6.24, 8.17, 22.26], [-4.46, 0.66, 20.25], [-2.5, 6.12, 33.38], [-1.28, 8.29, 31.86], [-0.07, 6.13, 29.52], [-13.62, 8.3, 28.01], [-1.31, 8.3, 25.73], [-0.11, 6.14, 24.19], [-2.55, 6.19, 22.11], [-0.61, 7.16, 20.07]], "relaxed_positions_A": [[-11.82, 7.17, 6.94], [-10.34, 5.37, 7.36], [-11.82, 3.3, 7.43], [-10.34, 1.16, 7.58], [-11.82, 8.62, 8.18], [-10.34, 7.68, 9.26], [-11.82, 5.48, 9.36], [-10.34, 3.35, 9.45], [-11.82, 1.3, 9.65], [-10.34, 5.71, 11.31], [-11.81, 7.68, 11.53], [-10.34, 1.1, 11.65], [-11.82, 3.36, 11.67], [-10.34, 4.34, 12.64], [-11.82, 5.3, 13.63], [-10.34, 7.57, 13.62], [-11.81, 0.99, 13.74], [-10.34, 2.98, 14.01], [-11.81, 7.28, 15.59], [-10.34, 5.3, 15.89], [-11.81, 3.19, 16.01], [-10.36, 1.0, 15.99], [-11.83, 8.65, 16.97], [-10.31, 7.63, 17.74], [-11.79, 5.39, 18.04], [-10.38, 3.26, 18.11], [-11.82, 1.21, 18.44], [-8.87, 7.17, 6.94], [-7.39, 5.37, 7.36], [-8.86, 3.3, 7.43], [-7.39, 1.16, 7.58], [-8.87, 8.62, 8.18], [-7.39, 7.68, 9.26], [-8.86, 5.48, 9.36], [-7.39, 3.35, 9.45], [-8.86, 1.3, 9.65], [-7.38, 5.71, 11.31], [-8.86, 7.68, 11.53], [-7.38, 1.1, 11.65], [-8.86, 3.36, 11.67], [-7.38, 4.34, 12.64], [-8.86, 5.31, 13.62], [-7.38, 7.58, 13.63], [-8.86, 1.01, 13.74], [-7.38, 2.99, 14.01], [-8.87, 7.33, 15.57], [-7.39, 5.33, 15.86], [-8.89, 3.24, 15.99], [-7.39, 1.03, 15.96], [-8.85, 0.04, 16.94], [-7.37, 7.59, 17.67], [-8.88, 5.48, 17.96], [-7.49, 3.4, 18.06], [-8.84, 1.29, 18.39], [-5.91, 7.17, 6.94], [-4.43, 5.37, 7.36], [-5.91, 3.3, 7.43], [-4.43, 1.16, 7.58], [-5.91, 8.62, 8.18], [-4.43, 7.68, 9.26], [-5.91, 5.48, 9.36], [-4.43, 3.35, 9.45], [-5.91, 1.3, 9.65], [-4.43, 5.71, 11.31], [-5.91, 7.68, 11.53], [-4.43, 1.1, 11.65], [-5.91, 3.36, 11.67], [-4.43, 4.34, 12.64], [-5.9, 5.31, 13.63], [-4.43, 7.58, 13.63], [-5.9, 1.02, 13.73], [-4.43, 2.99, 14.01], [-5.88, 7.35, 15.6], [-4.44, 5.33, 15.91], [-5.91, 3.26, 15.99], [-4.43, 1.04, 15.99], [-5.9, 0.05, 16.98], [-4.43, 7.72, 17.9], [-5.95, 5.43, 18.02], [-4.44, 3.36, 18.12], [-6.02, 1.43, 18.28], [-2.96, 7.17, 6.94], [-1.48, 5.37, 7.36], [-2.96, 3.3, 7.43], [-1.48, 1.16, 7.58], [-2.96, 8.62, 8.18], [-1.48, 7.68, 9.26], [-2.95, 5.48, 9.36], [-1.48, 3.35, 9.45], [-2.96, 1.3, 9.65], [-1.48, 5.71, 11.31], [-2.95, 7.68, 11.53], [-1.48, 1.1, 11.65], [-2.95, 3.36, 11.67], [-1.48, 4.34, 12.64], [-2.95, 5.31, 13.63], [-1.48, 7.57, 13.63], [-2.95, 1.01, 13.75], [-1.48, 2.98, 14.0], [-2.98, 7.35, 15.6], [-1.49, 5.3, 15.85], [-2.95, 3.25, 16.01], [-1.45, 1.01, 15.98], [-2.96, 0.05, 16.98], [-1.5, 7.58, 17.66], [-2.95, 5.47, 18.0], [-1.39, 3.3, 18.04], [-2.84, 1.38, 18.32], [-0.01, 7.17, 6.94], [-13.29, 5.37, 7.36], [-0.0, 3.3, 7.43], [-13.29, 1.16, 7.58], [-0.0, 8.62, 8.18], [-13.3, 7.68, 9.26], [-14.77, 5.48, 9.36], [-13.29, 3.35, 9.45], [-0.0, 1.3, 9.65], [-13.29, 5.71, 11.31], [-14.77, 7.68, 11.53], [-13.29, 1.1, 11.65], [0.0, 3.36, 11.67], [-13.29, 4.34, 12.64], [-0.0, 5.3, 13.61], [-13.29, 7.56, 13.63], [-14.77, 0.99, 13.74], [-13.29, 2.97, 14.0], [-14.76, 7.28, 15.57], [-13.29, 5.27, 15.88], [-14.76, 3.19, 15.97], [-13.29, 0.96, 16.0], [-14.75, 8.65, 16.95], [-13.3, 7.54, 17.76], [-0.03, 5.36, 17.95], [-13.29, 3.24, 18.05], [-14.76, 1.22, 18.41], [-13.55, 3.96, 33.43], [-12.33, 6.13, 31.92], [-11.13, 3.97, 29.57], [-9.91, 6.14, 28.07], [-12.36, 6.14, 25.79], [-11.13, 3.99, 24.25], [-13.29, 1.99, 20.66], [-13.39, 4.87, 20.27], [-9.86, 1.8, 33.43], [-8.64, 3.97, 31.92], [-7.43, 1.8, 29.57], [-6.22, 3.97, 28.07], [-8.67, 3.97, 25.79], [-7.43, 1.78, 24.2], [-10.23, 1.61, 20.75], [-9.1, 4.18, 20.33], [-13.55, 8.3, 33.43], [-12.33, 1.8, 31.92], [-11.13, 8.31, 29.57], [-9.91, 1.8, 28.07], [-12.36, 1.8, 25.79], [-11.17, 8.3, 24.21], [-13.61, 8.17, 22.21], [-11.72, 7.43, 20.06], [-9.86, 6.13, 33.43], [-8.64, 8.3, 31.92], [-7.43, 6.14, 29.57], [-6.22, 8.3, 28.07], [-8.67, 8.3, 25.79], [-7.47, 6.15, 24.22], [-9.79, 6.46, 22.08], [-8.15, 7.88, 20.12], [-6.17, 3.96, 33.43], [-4.95, 6.13, 31.92], [-3.74, 3.97, 29.57], [-2.52, 6.14, 28.07], [-4.98, 6.14, 25.79], [-3.75, 3.98, 24.25], [-6.15, 3.39, 20.41], [-4.81, 6.36, 20.25], [-2.47, 1.8, 33.43], [-1.26, 3.97, 31.92], [-0.05, 1.8, 29.57], [-13.6, 3.97, 28.07], [-1.28, 3.97, 25.79], [-0.05, 1.77, 24.25], [-1.43, 1.45, 20.79], [-2.8, 3.87, 20.26], [-6.17, 8.3, 33.43], [-4.95, 1.8, 31.92], [-3.74, 8.31, 29.57], [-2.52, 1.8, 28.07], [-4.98, 1.8, 25.79], [-3.76, 8.29, 24.22], [-6.22, 8.22, 22.3], [-4.48, 0.65, 20.27], [-2.47, 6.13, 33.43], [-1.26, 8.3, 31.92], [-0.05, 6.14, 29.57], [-13.6, 8.3, 28.07], [-1.28, 8.3, 25.79], [-0.07, 6.14, 24.23], [-2.57, 6.15, 22.12], [-0.68, 7.09, 20.07]], "largest_force_eV_per_A": 0.028}, "notes_on_the_results": {"warnings": ["Sb has few states at its Fermi level, which its faces, strain or doping can therefore move, and it's calculated without spin–orbit coupling. On this k-mesh its slab shows a gap of 0.16 eV, within which that level is unsure, and the standard errors allow half of it.", "The joined cell has rearranged, moving an atom of Sb in Sb by 3.1 Å, and another search could end elsewhere."]}, "run_times": ["structure search with the learned potential PET-MAD and D3 (199 atoms): 513 s on 16 vCPUs (AMD EPYC).", "r²SCAN+rVV10 relaxation of a slab in our DFT code, 5 runs (64 to 199 atoms): 62 to 984 s each on 16 vCPUs (AMD EPYC).", "r²SCAN+rVV10 single point of a slab in our DFT code, 2 runs (199 atoms): 445 to 451 s each on 60 vCPUs (Intel Xeon).", "r²SCAN+rVV10 single point of a slab in our DFT code, 3 runs (64 to 135 atoms): 152 to 421 s each on 16 vCPUs (AMD EPYC, Intel Xeon)."]}